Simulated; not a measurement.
{"formula": "CaLaPS", "space_group": "R3m", "property": "large polarons", "method": {"name": "r²SCAN+rVV10, by Fröhlich's model and Feynman's solution of it, from the band masses, the Born charges and the vibrations at Γ, with the response to a field in r²SCAN", "program": "dft", "known_error": "In our tests on six simple semiconductors and halides, the electrons' coupling lay within 20% of the value that follows from measurements in five (listed by Devreese, arXiv:cond-mat/0004497) and was half of it in CuCl (whose measured phonon we took from memory), and holes, edges of d or f bands and compounds of Pb, Bi or Po weren't tested."}, "notes": ["Masses are in electron masses, at the polar phonons' energy from each band edge, and α is the Fröhlich coupling. The model leaves out short-range forces, which can trap a carrier whatever its α.", "Here k is in the reciprocal vectors of the cell that is given.", "The remaining notes are on the crystal's structure and ground state.", "The gap in r²SCAN+rVV10 is typically 20 to 30% too narrow, by our tests."], "caution": "Some of these results are doubtful; see the notes after them.", "values": {"electron_frohlich_coupling": 0.985, "electron_polaron_binding_meV": 38, "electron_polaron_mass_m_e": 0.45, "hole_frohlich_coupling": 1.43, "hole_polaron_binding_meV": 55, "hole_polaron_mass_m_e": 1.2, "mean_longitudinal_polar_phonon_meV": 38}, "structure": {"cell": {"a": 4.196, "c": 20.209}, "sites": [["Ca", "3a", 0, 0, 0], ["La", "3a", 0, 0, 0.4949], ["P", "3a", 0, 0, 0.7492], ["S", "3a", 0, 0, 0.2504]], "relaxed_in": "r²SCAN+rVV10", "starting_structure": "a calculated one from the Alexandria database"}, "ground_state": {"method": "r²SCAN+rVV10", "program": "dft", "energy_above_hull_meV_per_atom": 77, "magnetic_order": "none"}, "notes_on_the_results": {"notes": ["ε∞ is 7.58 and ε₀ is 19.1, and 1/ε∞ − 1/ε₀, as a mean over directions, is 0.0797. The longitudinal polar modes that screen most lie between 34 and 40 meV.", "Electrons, at the zone-boundary point k = (0, 0.5, 1): the conductivity mass is 0.37, and α uses ⟨√m⟩² = 0.42. Summed over the polar modes, α is 0.98, and with a mean phonon of 38 meV the length √(ħ/2mω) is 15.5 Å. The polaron is bound by 37.6 meV, and its mass is 0.45. With the band's anisotropy, the coupling is taken to add to the polaron's mass as α = 1.14 would in a round band. By direction and band, the masses run from about 0.26 to 1.5 or more, so one mass stands for them only roughly.", "Holes, at Γ: the conductivity mass is 0.92, and α uses ⟨√m⟩² = 0.89, over 2 bands. Summed over the polar modes, α is 1.43, and with a mean phonon of 38 meV the length √(ħ/2mω) is 10.7 Å. The polaron is bound by 55.0 meV, and its mass is 1.2.", "With so narrow a calculated gap, ε∞ and a light band's mass can be far off, and the polarons' values with them."]}, "run_times": {"this_property": ["r²SCAN+rVV10 finite-difference Γ-point phonons with their ground state (4 atoms, 256 k-points): 12 s on 16 vCPUs (AMD EPYC).", "r²SCAN DFPT permittivity and Born charges with their ground state (4 atoms, 256 k-points, further k-points of its own for the field's response): 36 s on 4 vCPUs (AMD EPYC).", "r²SCAN+rVV10 single point with band energies, 2 runs (4 atoms, 108 k-points): 13 s (bands at 56 k-points) and 15 s (bands at 98 k-points) on 4 vCPUs (Intel Xeon).", "Together these used 7.5 vCPU-minutes."]}}